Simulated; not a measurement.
{"formula": "Ba3Ag2Zn2P4", "space_group": "P-3m1", "property": "electric field gradients and quadrupole couplings", "method": {"name": "r²SCAN+rVV10", "program": "dft", "known_error": "In our tests on 74 crystals, 83 quadrupole couplings of various elements lay typically 10% from the measured ones, and within 25% four times in five, though small ones can be far off."}, "notes": ["The gradients are for atoms at rest. Vzz is the tensor's principal value of largest size. A coupling is the size of eQVzz/h, for the isotope's tabulated quadrupole moment Q (Stone, IAEA, INDC(NDS)-0833, 2021). A site's number counts its element's sites in the structure's order."], "caution": "The crystal's structure or ground state is in some doubt; see the notes after the results.", "structure": {"cell": {"a": 4.35, "c": 16.264}, "sites": [["Ba", "1a", 0, 0, 0], ["Ba", "2c", 0, 0, 0.2795], ["Ag", "2d", "1/3", "2/3", 0.1402], ["Zn", "2d", "1/3", "2/3", 0.5554], ["P", "2d", "1/3", "2/3", 0.405], ["P", "2d", "1/3", "2/3", 0.8609]], "relaxed_in": "r²SCAN+rVV10", "starting_structure": "a calculated one from the Open Quantum Materials Database"}, "values": {"sites": {"Ba1": {"Vzz_1e21_V_per_m2": -6.09, "asymmetry": 0.0, "isotope": "137Ba", "quadrupole_coupling_size_MHz": 34.7, "highest_NQR_line_MHz": 17.4}, "Ba2": {"Vzz_1e21_V_per_m2": -4.89, "asymmetry": 0.0, "isotope": "137Ba", "quadrupole_coupling_size_MHz": 27.9, "highest_NQR_line_MHz": 13.9}, "Ag": {"Vzz_1e21_V_per_m2": 26.6, "asymmetry": 0.0}, "Zn": {"Vzz_1e21_V_per_m2": -2.38, "asymmetry": 0.0, "Vzz_axis": "along c (towards a neighbouring P)", "isotope": "67Zn", "quadrupole_coupling_size_MHz": 7.02, "highest_NQR_line_MHz": 2.1}, "P1": {"Vzz_1e21_V_per_m2": -3.08, "asymmetry": 0.0}, "P2": {"Vzz_1e21_V_per_m2": -3.54, "asymmetry": 0.0}}}, "ground_state": {"method": "r²SCAN+rVV10", "program": "dft", "energy_above_hull_meV_per_atom": 55, "magnetic_order": "none"}, "notes_on_the_results": {"notes": ["At Ba1, Ba2, Ag, P1 and P2, a coarser mesh of k-points may change the gradient by up to a quarter, or by 0.04 × 10²¹ V/m² where it is small.", "The remaining notes are on the crystal's structure and ground state.", "The ground state's bands, in r²SCAN+rVV10, touch or overlap only slightly, and that functional can close a real gap."]}, "run_times": {"this_property": ["r²SCAN+rVV10 single point with electric field gradients, 2 runs (11 atoms): 11 s (441 k-points) and 16 s (900 k-points) on 16 vCPUs (AMD EPYC)."]}}